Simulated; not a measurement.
{"formula": "Co4Rh3Ir2", "space_group": "C2/m", "property": "altermagnetism and spin splitting", "method": {"name": "r²SCAN", "program": "dft", "known_error": "Its classing of a given order agreed with a second analysis for all 137 antiferromagnets in our tests, so it is as sure as the calculated order and structure."}, "notes": ["The values leave out spin–orbit coupling.", "The remaining notes are on the crystal's structure and ground state.", "r²SCAN puts the magnetic metals Cr, Fe and Co too low in energy beside many of their compounds, so one that has been made can seem unstable, most of all where that element is among its competing phases.", "The magnetic orders were compared without spin–orbit coupling, which is strong on Rh, and can change which is lowest.", "r²SCAN can give a metal moments that are too large, or that the real one lacks, and can choose the wrong order."], "structure": {"cell": {"a": 13.717, "b": 2.663, "c": 7.003, "beta": 115.71}, "sites": [["Co", "4i", 0.1864, 0, 0.3417], ["Co", "4i", 0.4801, 0, 0.6657], ["Rh", "2a", 0, 0, 0], ["Rh", "4i", 0.142, 0, 0.653], ["Ir", "4i", 0.3319, 0, 0.992]], "relaxed_in": "r²SCAN", "starting_structure": "a calculated one from the Alexandria database"}, "values": {"is_altermagnet": false, "largest_spin_moment_within_a_sphere_μB": 2.14}, "ground_state": {"method": "r²SCAN", "program": "dft", "energy_above_hull_meV_per_atom": 43, "magnetic_order": "antiferromagnetic"}, "notes_on_the_results": {"notes": ["In the calculated order, spins are parallel out to 3.72 Å, and opposed in all of the Co2–Co2 pairs at 4.47 Å and in 1/3 of the Co1–Co2 pairs at 4.53 Å. An element's sites are numbered as they come in the structure. The real crystal's pattern can be another.", "It isn't an altermagnet, since a translation takes one spin's atoms to the other's, which makes the two spins' bands the same at every k-point. None of the orders that were searched is one."]}}